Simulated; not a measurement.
{"step": "CH2CCHCCH2* → CH2CCHCCH* + H*", "face": "Mo(111)", "about": "Part of a network of reactions for the thermal atomic layer deposition of Mo on itself. The slab was cut from the crystal at rev-vdW-DF2's lattice (a = 3.149 Å), and is 9.7 Å thick, with its lowest 50% of atoms held. In rev-vdW-DF2 its surface energy is 8% above that of the lowest face that was tried, (110). In rev-vdW-DF2's tests of this slab with Cl, CO and an adatom, a finer k-mesh than the energies' moved an energy of adsorption by up to 0.03 eV (1.5%), a wider cell (where the site was the same) by 0.010 eV (0.6%), and more held layers by 0.06 eV (3.7%), where the percentages are of those energies' mean size.", "method": "Plane-wave PAW DFT in our DFT code. rev-vdW-DF2 made the structures and vibrations, from starts that learned potentials proposed, and r²SCAN+rVV10, optB88-vdW and RPBE are single points on those structures. optB88-vdW is close kin to rev-vdW-DF2, so their agreement shows little, and RPBE has no dispersion, so it binds large fragments too weakly. A star marks what is adsorbed. Each fragment is alone in its cell on a clean face, where a film that grows is crowded and rough. Energies are electronic, with no zero-point energy unless they say so. The slab is Mo84, with its lowest 42 atoms held, in a cell of 1.20 nm² by 25 Å, with a dipole correction. Its k-mesh is 2×2 shifted for structures and 3×3 shifted for energies, which are extrapolated from a Gaussian smearing of 0.2 eV. Each energy had a search for lower electronic states. rev-vdW-DF2's also tested for a magnet, and the other methods have spin only where it found one. Wavenumbers are with the slab held still, so by the reduced mass the stretch of a bond to one of its atoms is too low, by up to about half where that atom is much the lighter. Reactants and products are each at their lowest found, and apart, from runs that aren't among those timed here. Atoms count as bonded within 1.22 times the sum of their covalent radii plus 0.1 Å, and hollows of different stacking aren't told apart.", "search": "The learned potential PET-MAD began 18 scans and 40 guesses with the bonds half made, and refined the lowest, which it also tried at 24 other places. Another learned potential climbed from 32 copies of the lowest tops. DFT tried 2 of the lowest paths, and a lower one may exist. Moves between sites and conformers are taken to be faster than the step. One calculator jumped between all these structures, which is the likely cause of any warning on its trajectory's energy.", "known_errors": ["Against 15 barriers of small molecules on Ru, Rh, Ir and NiAl, derived from measurements (three are those of functionals that match molecular beams, one of them RPBE), the mean absolute error was 0.41 eV (46% of the mean size) in rev-vdW-DF2, 0.50 (55%) in r²SCAN+rVV10, 0.35 (39%) in optB88-vdW and 0.16 (18%) in RPBE. On average rev-vdW-DF2 put the 7 from the gas 0.56 eV (77%) too low, the 5 splittings on the surface 0.29 eV (31%) too low and the 3 recombinations 0.28 eV (22%) too high. In rev-vdW-DF2, 29 differences between them of over 0.2 eV (0.87 on average) were 58% off, and 86% had the right sign. So rev-vdW-DF2 missed our pass mark (0.2 eV and 25%, with differences under 50% off and 85% right in sign). RPBE met it. Trends between faces are barely tested. No measured case had a halogen, a precursor or a large ligand, or was on Mo or a silicide.", "A random 162 steps were searched again on PET-MAD alone, about three times as hard and from another seed. In rev-vdW-DF2 its top was over 0.1 eV lower (about 14% of a typical barrier) in 24, and that much higher in 11. Only 10 of the lower ones were converged saddles that lead to the products, and those were at most 0.5 eV lower.", "As a test of the program alone, VASP made r²SCAN+rVV10 single points on the same structures for 1099 steps of smaller fragments without spin. Its barriers differed from our DFT code's by a mean 0.004 eV (0.6% of their mean size), and by at most 0.03."], "outcome": "The top is a saddle that was converged on DFT's forces, with a negative curvature along its mode. DFT relaxations from its two sides gave the structures before and after it. Those could stop at 0.05 eV/Å, so either may be a shelf and no true minimum.", "top_above_the_reactants_eV": {"rev-vdW-DF2": 0.34, "r²SCAN+rVV10": 0.34, "optB88-vdW": 0.46, "RPBE": 0.54, "range": "0.20 eV, 48% of their mean size (0.12 eV without RPBE)"}, "reaction_energy_eV": {"rev-vdW-DF2": -0.4, "r²SCAN+rVV10": -0.49, "optB88-vdW": -0.21, "RPBE": -0.12, "range": "0.37 eV, 121% of their mean size (0.28 eV without RPBE)", "signs": "agree"}, "rates": {"about": "By transition-state theory, at kT/h over the highest in free energy of the top and the two sides, with no tunnelling, diffusion or count of equivalent paths. Where two fragments meet, a constant is per site, and is to be multiplied by both coverages. The adsorbate's atoms vibrate harmonically on a rigid slab, with imaginary modes and those under 50 cm⁻¹ raised to that, which understates the entropy of what is loosely bound.", "°C": [200, 300, 400], "forward": {"rev-vdW-DF2_zero_point_change_to_the_top_eV": -0.15, "rev-vdW-DF2_prefactor_over_the_top_at_300_°C_per_s": "3.8e+12", "log10_rate_constant_per_s": {"rev-vdW-DF2": [10.5, 10.9, 11.2], "r²SCAN+rVV10": [10.5, 10.9, 11.2], "optB88-vdW": [9.2, 9.8, 10.3], "RPBE": [8.4, 9.1, 9.7], "range": [2.1, 1.8, 1.5], "range_without_RPBE": [1.3, 1.1, 0.9]}}, "backward": {"rev-vdW-DF2_zero_point_change_to_the_top_eV": 0.02, "rev-vdW-DF2_prefactor_over_the_top_at_300_°C_per_s": "9.7e+12", "log10_rate_constant_per_s": {"rev-vdW-DF2": [4.9, 6.4, 7.4], "r²SCAN+rVV10": [4.0, 5.6, 6.7], "optB88-vdW": [5.7, 7.0, 7.9], "RPBE": [5.8, 7.1, 8.0], "range": [1.8, 1.5, 1.3], "range_without_RPBE": [1.7, 1.4, 1.2]}}}, "in_rev-vdW-DF2": {"apart": {"CH2CCHCCH2*": "C to 1 Mo (×2); C to 3 Mo (×2); C to 2 Mo", "CH2CCHCCH*": "C to 4 Mo (×2); H to 1 Mo; C to 1 Mo; C to 2 Mo (×2)", "H*": "H to 2 Mo"}, "along_the_path": {"before": {"eV_against_the_top_on_the_structures_mesh": -0.1, "parting_C8–H10_Å": 1.19, "bonded": "C to 2 Mo (×3); C to 1 Mo; C to 4 Mo; H to 1 Mo"}, "top": {"eV_against_the_top_on_the_structures_mesh": 0.0, "parting_C8–H10_Å": 1.5, "bonded": "C to 2 Mo (×3); C to 1 Mo; C to 4 Mo; H to 1 Mo"}, "after": {"eV_against_the_top_on_the_structures_mesh": -0.3, "parting_C8–H10_Å": 2.48, "bonded": "C to 2 Mo (×3); C to 1 Mo; C to 4 Mo; H to 2 Mo"}}, "at_the_top": {"bonds_to_the_slab_Å": {"C1–Mo(s)": [2.37, 2.5], "C4–Mo(s)": [2.2, 2.21], "C5–Mo(s)": [2.29], "C7–Mo(s)": [2.29, 2.37, 2.37, 2.46], "C8–Mo(s)": [2.1, 2.26], "H10–Mo(s)": [1.83]}, "own_bonds_Å": {"C1–C4": 1.46, "C4–C5": 1.45, "C5–C7": 1.46, "C7–C8": 1.45}, "bader_charge_e": -2.04, "bader_charges_e": {"C1": -0.33, "C4": -0.44, "C5": -0.18, "C7": -0.55, "C8": -0.44}, "work_function_eV": {"clean": 4.27, "with_it": 4.04}, "d_band_centre_of_the_bonded_atoms_when_clean_eV": -0.15, "largest_move_of_a_slab_atom_Å": 0.15, "wavenumbers_cm-1": "793i 152 200 256 316 330 348 387 428 479 499 544 589 655 727 827 852 953 998 1030 1070 1148 1192 1278 1378 1591 2866 2941 2946 2997", "structure_Å": "C1 0.00 0.00 1.60; H2 -0.75 -0.54 2.21; H3 1.05 -0.24 1.88; C4 -0.28 1.39 1.28; C5 -1.53 2.02 1.64; H6 -1.91 1.93 2.68; C7 -2.08 3.10 0.82; C8 -2.97 4.10 1.37; H9 -3.19 4.12 2.44; H10 -4.43 3.90 1.06; Mo(s) -0.32 0.44 -0.70; Mo(s) 0.48 -1.91 0.07; Mo(s) 1.24 2.48 0.09; Mo(s) -2.84 0.97 0.08; Mo(s) -1.25 3.00 -1.40; Mo(s) -3.85 3.42 -0.60; Mo(s) -2.02 5.44 0.06"}}, "run_times": ["a search for a fragment's poses with the learned potential PET-MAD (94 atoms): 558 s on 16 vCPUs (AMD EPYC).", "a search for a step's saddles with the learned potential PET-MAD (94 atoms): 949 s on 16 vCPUs (AMD EPYC).", "rev-vdW-DF2 search for a saddle and its ends in our DFT code, with the learned potential PET-MAD choosing the steps (94 atoms): 766 s on 16 vCPUs (Intel Xeon).", "rev-vdW-DF2 relaxation of a slab in our DFT code (84 atoms): 71 s on 16 vCPUs (Intel Xeon).", "rev-vdW-DF2 single point on a slab in our DFT code, with a search for lower electronic states, 3 runs (84 to 94 atoms): 55 to 1,478 s each on 16 vCPUs (AMD EPYC, Intel Xeon).", "r²SCAN+rVV10 single point on a slab in our DFT code, with a search for lower electronic states, 2 runs (84 to 94 atoms): 183 to 267 s each on 16 vCPUs (AMD EPYC, Intel Xeon).", "optB88-vdW single point on a slab in our DFT code, with a search for lower electronic states, 2 runs (84 to 94 atoms): 73 to 81 s each on 16 vCPUs (AMD EPYC, Intel Xeon).", "RPBE single point on a slab in our DFT code, with a search for lower electronic states, 2 runs (84 to 94 atoms): 79 to 168 s each on 16 vCPUs (AMD EPYC, Intel Xeon).", "searches for saddles and their ends with a learned potential, and not DFT (94 atoms): 21 s on one shared H100.", "rev-vdW-DF2 force constants of an adsorbate by finite differences in our DFT code, 2 runs (94 atoms): 599 to 753 s each on 16 vCPUs (AMD EPYC)."]}